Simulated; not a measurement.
{"formula": "Ba5(BO3)3F", "space_group": "Pnma", "property": "relaxed structure and ground state", "method": {"name": "HSE06", "program": "VASP 6.6.1", "in_general": "The crystal is relaxed with density functional theory in VASP, a plane-wave PAW code, using HSE06, a hybrid functional with a quarter of exact exchange at short range, with spin. DFT starts from a learned potential's guess (PET-MAD or PET-OMat) where that lies near the starting structure, and from the starting structure too where the guess goes far. A few collinear magnetic orders are tried wherever a moment survives, and the relaxation keeps the starting symmetry unless such an order lowers it. All this is at 0 K, for perfectly ordered crystals, without zero-point energy, spin–orbit coupling, a Hubbard U or long-range dispersion forces. VASP gives the energies, forces and stresses, and our own optimiser moves the atoms and the cell, with the stress corrected for the finite cutoff."}, "values": {"volume_Å3_per_atom": 16.32, "density_g_per_cm3": 4.98, "formation_energy_eV_per_atom": -3.005, "magnetic_order": "none"}, "structure": {"cell": {"a": 7.675, "b": 14.907, "c": 10.274}, "sites": [["Ba", "4c", 0.2128, 0.25, 0.0201], ["Ba", "8d", 0.0242, 0.6107, 0.2547], ["Ba", "8d", 0.2539, 0.1186, 0.3749], ["B", "4c", 0.2233, 0.25, 0.6144], ["B", "8d", 0.199, 0.0407, 0.0611], ["O", "4c", 0.0705, 0.25, 0.545], ["O", "4c", 0.2205, 0.25, 0.7492], ["O", "4c", 0.3813, 0.25, 0.5513], ["O", "8d", 0.097, 0.0908, 0.1443], ["O", "8d", 0.225, 0.0375, 0.6055], ["O", "8d", 0.2245, 0.0678, 0.9336], ["F", "4c", 0.3831, 0.25, 0.2366]], "relaxed_in": "HSE06", "starting_structure": "a measured one from the Crystallography Open Database", "before_relaxation": {"space_group": "Pnma", "cell": {"a": 7.608, "b": 14.83, "c": 10.287}, "sites": [["Ba", "4c", 0.2123, 0.25, 0.0207], ["Ba", "8d", 0.0262, 0.6101, 0.2517], ["Ba", "8d", 0.2441, 0.1195, 0.3737], ["B", "4c", 0.2194, 0.25, 0.6147], ["B", "8d", 0.1996, 0.0407, 0.0597], ["O", "4c", 0.0654, 0.25, 0.5461], ["O", "4c", 0.2187, 0.25, 0.7494], ["O", "4c", 0.3794, 0.25, 0.5507], ["O", "8d", 0.0919, 0.0884, 0.1428], ["O", "8d", 0.2193, 0.0373, 0.6052], ["O", "8d", 0.2265, 0.0685, 0.9336], ["F", "4c", 0.3984, 0.25, 0.2351]]}}, "measured": ["Measured at an unlisted temperature: a = 7.608 Å, b = 14.830 Å and c = 10.287 Å (Rashchenko et al., Journal of Applied Crystallography, 2013; COD 2300387). The relaxed volume is 1.3% larger. In the measured cell, the relaxed fractional coordinates put every atom within 0.12 Å of its measured place."], "notes_on_the_results": {"notes": ["Relaxed Ba₅(BO₃)₃F: space group Pnma, 72 atoms in the primitive cell, 16.32 Å³ per atom, 4.98 g/cm³", "Neighbours: Ba1 has 1 F at 2.58 Å and 7 O at 2.65 to 2.86 Å. Ba2 has 9 O at 2.63 to 3.26 Å. Ba3 has 1 F at 2.61 Å and 6 O at 2.67 to 2.98 Å [1 more O at 3.62 Å]. B1 and B2 have 3 O at 1.37 to 1.39 Å. O1, O2 and O3 have 1 B at 1.37 to 1.39 Å and 5 Ba at 2.65 to 3.03 Å. O4 has 1 B at 1.38 Å and 4 Ba (3 at 2.67 to 2.84 and 1 at 3.26 Å). O5 has 1 B at 1.38 Å and 3 Ba (1 at 2.63, 1 at 2.67 and 1 at 2.69 Å). O6 has 1 B at 1.38 Å and 4 Ba at 2.74 to 2.86 Å. F has 3 Ba (1 at 2.58 and 2 at 2.61 Å). The shortest Ba–B distance is 3.07 Å and Ba–Ba 3.84 Å.", "Formation energy: −3.005 eV per atom, from bcc Ba (space group Im-3m), α-rhombohedral B (space group R-3m), O₂ molecules and F₂ molecules.", "Magnetism: no moments.", "r²SCAN had relaxed the crystal to 16.21 Å³ per atom.", "Band gap (HSE06): no result, since the search for the band edges couldn't be completed."]}, "run_times": {"this_calculation": ["The learned potential PET-MAD, first guess at the structure, which DFT may not use (72 atoms): 19 s on 4 vCPUs (AMD EPYC).", "VASP, r²SCAN single point, 3 runs (72 atoms): from 19 min (4 k-points, spin-polarised, light settings) to 33 min (16 k-points) on 16 vCPUs, summing to 77 min.", "VASP, r²SCAN single point (72 atoms, 2 k-points): 21 min on 4 vCPUs (AMD EPYC).", "The learned potential PET-OMat, finite-difference Hessian to precondition DFT's relaxation, 2 runs (72 atoms): 19 to 24 s each on 4 vCPUs (AMD EPYC).", "VASP, r²SCAN relaxation (72 atoms, 4 k-points, 5 steps): 50 min on 16 vCPUs (AMD EPYC).", "VASP, HSE06 relaxation (72 atoms, 2 k-points, 5 steps): 3.1 h on 32 vCPUs (Intel Xeon).", "VASP, r²SCAN single point with band energies (72 atoms, 12 k-points, bands at 32 k-points): 81 min on 16 vCPUs (AMD EPYC).", "Together these used 155 vCPU-hours."]}}